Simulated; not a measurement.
{"series": "A free film of ZrO2 with faces that come from the fluorite cube's {110}, 16 layers of cations thick, at its crystal's own lattice, bare", "what_changes": "the phase and its face", "about": "These values are gathered from the members' own records, and the series may have further members that aren't given here. A pair of members is compared in the methods that have both. The methods disagree on it if two put it in opposite orders, each by more than any stated margin, and it's otherwise too close to tell if one is within that margin. Signs are counted likewise. A percentage is null where the mean size is within the margin. Agreement between methods doesn't show that they're right.", "quantities": [{"quantity": "the mean surface energy of its two faces, in J/m²", "methods_and_checks": ["Single points, in VASP unless another code is named, on r²SCAN+rVV10 structures that the learned potential PET-MAD searched, at 0 K with static nuclei. One-shot HSE06 is HSE06's energy and levels on r²SCAN+rVV10's orbitals, without self-consistency. r²SCAN+rVV10's bare surface energies, as means over Wulff shapes, against 17 measured on oxides, nearly all by calorimetry on powders: 28% off on average (our mark is 25%), and 7 are too large in size; the changes between them are 79% off (mark 50%), and 37 of 49 go the right way. This missed our marks. The measurements disagree too: monoclinic ZrO2 has 3.45 J/m² by its heat of solution (Radha et al., 2009), and 1.93 by that of adsorbing water (Drazin and Castro, 2015). r²SCAN+rVV10's shifts of the outer atoms, against 18 from diffraction on TiO2, Al2O3, MgO and ZnO: 64% off on average (our mark is 40%), and 12 are too large in size; 16 of 18 have the right sign. This missed our marks. A search with twice the effort, from another seed, found a lower form, by over 0.02 J/m², in 0 of 40 bare films that keep their phase. The largest gain was 0.00 J/m², or 0% of their mean surface energy. The records give the forms so found, but a film with no such start may have missed as much."], "members": [{"member": "monoclinic (P2₁/c), (-101)", "r²SCAN+rVV10": 1.652, "r²SCAN": 1.462, "PBEsol": 1.339, "LDA": 1.518, "one-shot HSE06": 1.364}, {"member": "monoclinic (P2₁/c), (011)", "r²SCAN+rVV10": 1.802, "r²SCAN": 1.586, "PBEsol": 1.489, "LDA": 1.69, "one-shot HSE06": 1.484}, {"member": "monoclinic (P2₁/c), (110)", "r²SCAN+rVV10": 1.715, "r²SCAN": 1.494, "PBEsol": 1.374, "LDA": 1.565, "one-shot HSE06": 1.374}, {"member": "polar orthorhombic (Pca2₁), (011)", "note": "It has left its phase, as it was cut."}, {"member": "polar orthorhombic (Pca2₁), (101)", "note": "It has left its phase, as it was cut, and its middle fits the polar orthorhombic (Pca2₁) crystal."}, {"member": "polar orthorhombic (Pca2₁), (110)", "r²SCAN+rVV10": 1.887, "r²SCAN": 1.655, "PBEsol": 1.527, "LDA": 1.72, "one-shot HSE06": 1.533}, {"member": "tetragonal (P4₂/nmc), (100)", "r²SCAN+rVV10": 1.651, "r²SCAN": 1.392, "PBEsol": 1.28, "LDA": 1.533, "one-shot HSE06": 1.26}, {"member": "tetragonal (P4₂/nmc), (112)", "note": "A film that we count as having left this phase is 0.19 J/m² lower in r²SCAN+rVV10. Any faces with which it leaves its phase are passed over, so its faces needn't be those that it has at other thicknesses.", "r²SCAN+rVV10": 1.907, "r²SCAN": 1.653, "PBEsol": 1.564, "LDA": 1.836, "one-shot HSE06": 1.534}], "agreement": {"margin": 0.02, "all methods": {"on_each_member's_sign": {"agree": 6, "disagree": 0}, "on_each_pair's_order": {"agree": 12, "disagree": 0, "too_close_to_tell": 3}}, "r²SCAN against r²SCAN+rVV10": {"on_each_member's_sign": {"agree": 6, "disagree": 0}, "on_each_pair's_order": {"agree": 13, "disagree": 0, "too_close_to_tell": 2}, "mean_difference": -0.229, "mean_absolute_difference_as_percent_of_the_mean_size": 12.9, "mean_absolute_difference_in_changes_between_members_as_percent_of_their_mean_size": 22.7}, "PBEsol against r²SCAN+rVV10": {"on_each_member's_sign": {"agree": 6, "disagree": 0}, "on_each_pair's_order": {"agree": 13, "disagree": 0, "too_close_to_tell": 2}, "mean_difference": -0.34, "mean_absolute_difference_as_percent_of_the_mean_size": 19.2, "mean_absolute_difference_in_changes_between_members_as_percent_of_their_mean_size": 20.9}, "LDA against r²SCAN+rVV10": {"on_each_member's_sign": {"agree": 6, "disagree": 0}, "on_each_pair's_order": {"agree": 13, "disagree": 0, "too_close_to_tell": 2}, "mean_difference": -0.125, "mean_absolute_difference_as_percent_of_the_mean_size": 7.1, "mean_absolute_difference_in_changes_between_members_as_percent_of_their_mean_size": 29.4}, "one-shot HSE06 against r²SCAN+rVV10": {"on_each_member's_sign": {"agree": 6, "disagree": 0}, "on_each_pair's_order": {"agree": 12, "disagree": 0, "too_close_to_tell": 3}, "mean_difference": -0.344, "mean_absolute_difference_as_percent_of_the_mean_size": 19.5, "mean_absolute_difference_in_changes_between_members_as_percent_of_their_mean_size": 33.4}}}, {"quantity": "the film's energy over the compound's usual crystal, in meV per cation", "methods_and_checks": ["Single points, in VASP unless another code is named, on r²SCAN+rVV10 structures that the learned potential PET-MAD searched, at 0 K with static nuclei. One-shot HSE06 is HSE06's energy and levels on r²SCAN+rVV10's orbitals, without self-consistency. r²SCAN+rVV10's bare surface energies, as means over Wulff shapes, against 17 measured on oxides, nearly all by calorimetry on powders: 28% off on average (our mark is 25%), and 7 are too large in size; the changes between them are 79% off (mark 50%), and 37 of 49 go the right way. This missed our marks. The measurements disagree too: monoclinic ZrO2 has 3.45 J/m² by its heat of solution (Radha et al., 2009), and 1.93 by that of adsorbing water (Drazin and Castro, 2015). r²SCAN+rVV10's shifts of the outer atoms, against 18 from diffraction on TiO2, Al2O3, MgO and ZnO: 64% off on average (our mark is 40%), and 12 are too large in size; 16 of 18 have the right sign. This missed our marks. A search with twice the effort, from another seed, found a lower form, by over 0.02 J/m², in 0 of 40 bare films that keep their phase. The largest gain was 0.00 J/m², or 0% of their mean surface energy. The records give the forms so found, but a film with no such start may have missed as much."], "members": [{"member": "monoclinic (P2₁/c), (-101)", "r²SCAN+rVV10": 228.0, "r²SCAN": 201.8, "PBEsol": 184.9, "LDA": 209.4, "one-shot HSE06": 188.2}, {"member": "monoclinic (P2₁/c), (011)", "r²SCAN+rVV10": 266.6, "r²SCAN": 234.7, "PBEsol": 220.4, "LDA": 250.1, "one-shot HSE06": 219.6}, {"member": "monoclinic (P2₁/c), (110)", "r²SCAN+rVV10": 257.9, "r²SCAN": 224.5, "PBEsol": 206.5, "LDA": 235.2, "one-shot HSE06": 206.5}, {"member": "polar orthorhombic (Pca2₁), (011)", "note": "It has left its phase, as it was cut.", "r²SCAN+rVV10": 293.7, "r²SCAN": 263.8, "PBEsol": 249.2, "LDA": 281.4, "one-shot HSE06": 255.2}, {"member": "polar orthorhombic (Pca2₁), (101)", "note": "It has left its phase, as it was cut, and its middle fits the polar orthorhombic (Pca2₁) crystal.", "r²SCAN+rVV10": 311.0, "r²SCAN": 293.1, "PBEsol": 276.0, "LDA": 290.7, "one-shot HSE06": 287.7}, {"member": "polar orthorhombic (Pca2₁), (110)", "r²SCAN+rVV10": 308.4, "r²SCAN": 290.0, "PBEsol": 273.7, "LDA": 289.5, "one-shot HSE06": 284.7}, {"member": "tetragonal (P4₂/nmc), (100)", "r²SCAN+rVV10": 301.9, "r²SCAN": 282.9, "PBEsol": 265.4, "LDA": 278.5, "one-shot HSE06": 280.6}, {"member": "tetragonal (P4₂/nmc), (112)", "note": "A film that we count as having left this phase is 0.19 J/m² lower in r²SCAN+rVV10. Any faces with which it leaves its phase are passed over, so its faces needn't be those that it has at other thicknesses.", "r²SCAN+rVV10": 336.0, "r²SCAN": 318.3, "PBEsol": 304.2, "LDA": 319.6, "one-shot HSE06": 318.0}], "agreement": {"margin": 3.0, "all methods": {"on_each_member's_sign": {"agree": 8, "disagree": 0}, "on_each_pair's_order": {"agree": 26, "disagree": 0, "too_close_to_tell": 2}}, "r²SCAN against r²SCAN+rVV10": {"on_each_member's_sign": {"agree": 8, "disagree": 0}, "on_each_pair's_order": {"agree": 27, "disagree": 0, "too_close_to_tell": 1}, "mean_difference": -24.3, "mean_absolute_difference_as_percent_of_the_mean_size": 8.4, "mean_absolute_difference_in_changes_between_members_as_percent_of_their_mean_size": 19.2}, "PBEsol against r²SCAN+rVV10": {"on_each_member's_sign": {"agree": 8, "disagree": 0}, "on_each_pair's_order": {"agree": 27, "disagree": 0, "too_close_to_tell": 1}, "mean_difference": -40.4, "mean_absolute_difference_as_percent_of_the_mean_size": 14.0, "mean_absolute_difference_in_changes_between_members_as_percent_of_their_mean_size": 19.9}, "LDA against r²SCAN+rVV10": {"on_each_member's_sign": {"agree": 8, "disagree": 0}, "on_each_pair's_order": {"agree": 26, "disagree": 0, "too_close_to_tell": 2}, "mean_difference": -18.6, "mean_absolute_difference_as_percent_of_the_mean_size": 6.5, "mean_absolute_difference_in_changes_between_members_as_percent_of_their_mean_size": 10.5}, "one-shot HSE06 against r²SCAN+rVV10": {"on_each_member's_sign": {"agree": 8, "disagree": 0}, "on_each_pair's_order": {"agree": 27, "disagree": 0, "too_close_to_tell": 1}, "mean_difference": -32.9, "mean_absolute_difference_as_percent_of_the_mean_size": 11.4, "mean_absolute_difference_in_changes_between_members_as_percent_of_their_mean_size": 36.9}}}, {"quantity": "the film's gap, in eV", "methods_and_checks": ["Single points, in VASP unless another code is named, on r²SCAN+rVV10 structures that the learned potential PET-MAD searched, at 0 K with static nuclei. One-shot HSE06 is HSE06's energy and levels on r²SCAN+rVV10's orbitals, without self-consistency. The crystals' ionisation energies in HSE06, one-shot or self-consistent, against 9 from photoemission on oxides and GaN: 7% off on average (our mark is 10%), and 3 are too large in size; the changes between them are 71% off (mark 50%), and 24 of 27 go the right way. This missed our marks. A search with twice the effort, from another seed, found a lower form, by over 0.02 J/m², in 0 of 40 bare films that keep their phase. The largest gain was 0.00 J/m², or 0% of their mean surface energy. The records give the forms so found, but a film with no such start may have missed as much. One-shot gaps are wider than self-consistent ones by 10% in TiO2, 32% in CeO2, and within 5% of them in our other compounds that had both."], "members": [{"member": "monoclinic (P2₁/c), (-101)", "r²SCAN+rVV10": 4.19, "one-shot HSE06": 5.36}, {"member": "monoclinic (P2₁/c), (011)", "r²SCAN+rVV10": 4.17, "one-shot HSE06": 5.34}, {"member": "monoclinic (P2₁/c), (110)", "r²SCAN+rVV10": 4.11, "one-shot HSE06": 5.29}, {"member": "polar orthorhombic (Pca2₁), (011)", "note": "It has left its phase, as it was cut.", "r²SCAN+rVV10": 4.13, "one-shot HSE06": 5.32}, {"member": "polar orthorhombic (Pca2₁), (101)", "note": "It has left its phase, as it was cut, and its middle fits the polar orthorhombic (Pca2₁) crystal.", "r²SCAN+rVV10": 3.95, "one-shot HSE06": 5.14}, {"member": "polar orthorhombic (Pca2₁), (110)", "r²SCAN+rVV10": 3.97, "one-shot HSE06": 5.16}, {"member": "tetragonal (P4₂/nmc), (100)", "r²SCAN+rVV10": 3.95, "one-shot HSE06": 5.13}, {"member": "tetragonal (P4₂/nmc), (112)", "note": "A film that we count as having left this phase is 0.19 J/m² lower in r²SCAN+rVV10. Any faces with which it leaves its phase are passed over, so its faces needn't be those that it has at other thicknesses.", "r²SCAN+rVV10": 3.91, "one-shot HSE06": 5.15}], "agreement": {"margin": 0.05, "one-shot HSE06 against r²SCAN+rVV10": {"on_each_member's_sign": {"agree": 8, "disagree": 0}, "on_each_pair's_order": {"agree": 17, "disagree": 0, "too_close_to_tell": 11}, "mean_difference": 1.19, "mean_absolute_difference_as_percent_of_the_mean_size": 29.4, "mean_absolute_difference_in_changes_between_members_as_percent_of_their_mean_size": 16.8}}}, {"quantity": "the crystal's ionisation energy through the film's faces, as their mean, in eV", "methods_and_checks": ["Single points, in VASP unless another code is named, on r²SCAN+rVV10 structures that the learned potential PET-MAD searched, at 0 K with static nuclei. One-shot HSE06 is HSE06's energy and levels on r²SCAN+rVV10's orbitals, without self-consistency. The crystals' ionisation energies in HSE06, one-shot or self-consistent, against 9 from photoemission on oxides and GaN: 7% off on average (our mark is 10%), and 3 are too large in size; the changes between them are 71% off (mark 50%), and 24 of 27 go the right way. This missed our marks. A search with twice the effort, from another seed, found a lower form, by over 0.02 J/m², in 0 of 40 bare films that keep their phase. The largest gain was 0.00 J/m², or 0% of their mean surface energy. The records give the forms so found, but a film with no such start may have missed as much. One-shot gaps are wider than self-consistent ones by 10% in TiO2, 32% in CeO2, and within 5% of them in our other compounds that had both."], "members": [{"member": "monoclinic (P2₁/c), (-101)", "r²SCAN+rVV10": 6.55, "one-shot HSE06": 7.29}, {"member": "monoclinic (P2₁/c), (011)", "r²SCAN+rVV10": 6.28, "one-shot HSE06": 7.01}, {"member": "monoclinic (P2₁/c), (110)", "r²SCAN+rVV10": 6.12, "one-shot HSE06": 6.85}, {"member": "polar orthorhombic (Pca2₁), (011)", "note": "It has left its phase, as it was cut."}, {"member": "polar orthorhombic (Pca2₁), (101)", "note": "It has left its phase, as it was cut, and its middle fits the polar orthorhombic (Pca2₁) crystal."}, {"member": "polar orthorhombic (Pca2₁), (110)", "r²SCAN+rVV10": 6.1, "one-shot HSE06": 6.85}, {"member": "tetragonal (P4₂/nmc), (100)", "r²SCAN+rVV10": 6.17, "one-shot HSE06": 6.89}, {"member": "tetragonal (P4₂/nmc), (112)", "note": "A film that we count as having left this phase is 0.19 J/m² lower in r²SCAN+rVV10. Any faces with which it leaves its phase are passed over, so its faces needn't be those that it has at other thicknesses.", "r²SCAN+rVV10": 7.05, "one-shot HSE06": 7.77}], "agreement": {"margin": 0.05, "one-shot HSE06 against r²SCAN+rVV10": {"on_each_member's_sign": {"agree": 6, "disagree": 0}, "on_each_pair's_order": {"agree": 12, "disagree": 0, "too_close_to_tell": 3}, "mean_difference": 0.732, "mean_absolute_difference_as_percent_of_the_mean_size": 11.5, "mean_absolute_difference_in_changes_between_members_as_percent_of_their_mean_size": 3.4}}}, {"quantity": "the mean surface stress, in N/m", "methods_and_checks": ["Single points, in VASP unless another code is named, on r²SCAN+rVV10 structures that the learned potential PET-MAD searched, at 0 K with static nuclei. One-shot HSE06 is HSE06's energy and levels on r²SCAN+rVV10's orbitals, without self-consistency. It hasn't been checked against measurements. A search with twice the effort, from another seed, found a lower form, by over 0.02 J/m², in 0 of 40 bare films that keep their phase. The largest gain was 0.00 J/m², or 0% of their mean surface energy. The records give the forms so found, but a film with no such start may have missed as much."], "members": [{"member": "monoclinic (P2₁/c), (-101)", "r²SCAN+rVV10": -0.83}, {"member": "monoclinic (P2₁/c), (011)", "r²SCAN+rVV10": 0.37}, {"member": "monoclinic (P2₁/c), (110)", "r²SCAN+rVV10": -0.53}, {"member": "polar orthorhombic (Pca2₁), (011)", "note": "It has left its phase, as it was cut."}, {"member": "polar orthorhombic (Pca2₁), (101)", "note": "It has left its phase, as it was cut, and its middle fits the polar orthorhombic (Pca2₁) crystal."}, {"member": "polar orthorhombic (Pca2₁), (110)", "r²SCAN+rVV10": -0.79}, {"member": "tetragonal (P4₂/nmc), (100)", "r²SCAN+rVV10": 1.82}, {"member": "tetragonal (P4₂/nmc), (112)", "note": "A film that we count as having left this phase is 0.19 J/m² lower in r²SCAN+rVV10. Any faces with which it leaves its phase are passed over, so its faces needn't be those that it has at other thicknesses.", "r²SCAN+rVV10": 1.72}]}, {"quantity": "the vacuum's level beside the polarisation's negative face, over that beside its positive one, in eV", "methods_and_checks": ["Single points, in VASP unless another code is named, on r²SCAN+rVV10 structures that the learned potential PET-MAD searched, at 0 K with static nuclei. One-shot HSE06 is HSE06's energy and levels on r²SCAN+rVV10's orbitals, without self-consistency. It hasn't been checked against measurements. A search with twice the effort, from another seed, found a lower form, by over 0.02 J/m², in 0 of 40 bare films that keep their phase. The largest gain was 0.00 J/m², or 0% of their mean surface energy. The records give the forms so found, but a film with no such start may have missed as much."], "members": [{"member": "polar orthorhombic (Pca2₁), (011)", "note": "It has left its phase, as it was cut.", "r²SCAN+rVV10": 0.0, "r²SCAN": 0.0, "PBEsol": 0.0, "LDA": 0.0}, {"member": "polar orthorhombic (Pca2₁), (101)", "note": "It has left its phase, as it was cut, and its middle fits the polar orthorhombic (Pca2₁) crystal.", "r²SCAN+rVV10": 0.01, "r²SCAN": 0.01, "PBEsol": 0.01, "LDA": 0.01}], "agreement": {"margin": 0.05, "all methods": {"on_each_member's_sign": {"agree": 0, "disagree": 0, "too_close_to_tell": 2}, "on_each_pair's_order": {"agree": 0, "disagree": 0, "too_close_to_tell": 1}}, "r²SCAN against r²SCAN+rVV10": {"on_each_member's_sign": {"agree": 0, "disagree": 0, "too_close_to_tell": 2}, "on_each_pair's_order": {"agree": 0, "disagree": 0, "too_close_to_tell": 1}, "mean_difference": 0.0, "mean_absolute_difference_as_percent_of_the_mean_size": null, "mean_absolute_difference_in_changes_between_members_as_percent_of_their_mean_size": null}, "PBEsol against r²SCAN+rVV10": {"on_each_member's_sign": {"agree": 0, "disagree": 0, "too_close_to_tell": 2}, "on_each_pair's_order": {"agree": 0, "disagree": 0, "too_close_to_tell": 1}, "mean_difference": 0.0, "mean_absolute_difference_as_percent_of_the_mean_size": null, "mean_absolute_difference_in_changes_between_members_as_percent_of_their_mean_size": null}, "LDA against r²SCAN+rVV10": {"on_each_member's_sign": {"agree": 0, "disagree": 0, "too_close_to_tell": 2}, "on_each_pair's_order": {"agree": 0, "disagree": 0, "too_close_to_tell": 1}, "mean_difference": 0.0, "mean_absolute_difference_as_percent_of_the_mean_size": null, "mean_absolute_difference_in_changes_between_members_as_percent_of_their_mean_size": null}}}]}